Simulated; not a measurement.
{"formula": "Cd2Sn2SbP3", "space_group": "C2", "property": "phonon spectrum", "method": {"name": "harmonic phonons by finite displacements in r²SCAN+rVV10", "program": "The DFT code for the forces and phonopy 4.13 for the interpolation, with our own scripts for the force constants and sums", "known_error": "In our tests of r²SCAN on insulators without moments, the highest optical frequency at Γ, without any longitudinal shift, was typically 1.3% from the measured one (91 crystals) and the entropy at 298 K 1.2% (62), with nine in ten within about 6 and 4%, but one soft polar mode was 30% too low."}, "notes": ["The force constants are from frozen waves at 6 distinct wavevectors, on a superlattice that is at least 12 Å across.", "The LO–TO splitting is from Born charges and ε∞ found by perturbation theory with r²SCAN.", "The optical frequencies at Γ are without the shift of the longitudinal modes.", "The sums over the modes are given whether or not the crystal survives to each temperature, and leave out anharmonicity and thermal expansion.", "An instability between the calculated wavevectors could be missed, as could a weak one to a uniform strain.", "The Debye temperature is that of a Debye spectrum with the same mean frequency, and can lie far from the usual one, which rests on the sound waves.", "The dispersion's lines are in the reciprocal axes of the conventional cell, and run from Γ up to the wave that doubles the primitive cell. A point with * is interpolated, which is least sure for the lowest branches, and can make a real mode imaginary. At ζ = 0 the longitudinal modes have their shift for that direction.", "Wavevectors q are in the reciprocal axes of the conventional cell.", "The values leave out spin–orbit coupling."], "caution": "The crystal's structure or ground state is in some doubt; see the notes after the results.", "structure": {"cell": {"a": 13.273, "b": 6.029, "c": 6.097, "beta": 116.65}, "sites": [["Cd", "4c", 0.1358, 0, 0.8632], ["Sn", "4c", 0.1286, 0.5332, 0.3909], ["Sb", "2a", 0, 0.2603, 0], ["P", "2b", 0, 0.7672, 0.5], ["P", "4c", 0.2505, 0.2739, 0.7393]], "relaxed_in": "r²SCAN+rVV10", "starting_structure": "a calculated one from the Open Quantum Materials Database"}, "values": {"has_imaginary_modes": false, "highest_frequency_cm-1": 344, "optical_frequencies_at_gamma_cm-1": [48, 49, 68, 70, 79, 87, 136, 139, 164, 165, 186, 190, 267, 271, 283, 292, 298, 316, 320, 322, 334], "highest_longitudinal_frequency_at_gamma_cm-1": 344, "frequencies_at_zone_boundary_cm-1": {"q = (1/2, 1/2, 1/2)": [39, 43, 44, 45, 49, 55, 74, 78, 123, 124, 142, 151, 165, 186, 195, 268, 270, 283, 302, 305, 311, 319, 324, 333], "q = (1, 0, 0)": [39, 45, 47, 53, 55, 57, 59, 62, 106, 113, 148, 157, 166, 191, 195, 265, 280, 288, 303, 305, 309, 317, 326, 335], "q = (1, 0, 1/2)": [44, 48, 55, 61, 61, 73, 74, 82, 112, 115, 131, 140, 164, 186, 193, 253, 280, 286, 305, 311, 312, 317, 330, 337], "q = (1/2, 1/2, 0)": [46, 46, 55, 61, 64, 67, 80, 83, 108, 112, 133, 144, 162, 188, 190, 266, 268, 285, 298, 307, 319, 326, 328, 334], "q = (0, 0, 1/2)": [46, 50, 54, 57, 62, 69, 81, 83, 105, 113, 133, 144, 165, 183, 196, 253, 281, 288, 295, 310, 318, 319, 328, 336]}, "dispersion_cm-1": {"(ζ, 0, 0)": {"ζ = 0": [0, 0, 0, 48, 49, 68, 70, 79, 87, 136, 139, 165, 166, 186, 191, 267, 275, 292, 292, 298, 316, 320, 322, 342], "ζ = 1/4*": [12, 16, 28, 47, 52, 66, 69, 76, 83, 138, 142, 160, 167, 186, 192, 267, 276, 291, 294, 298, 316, 319, 322, 341], "ζ = 1/2*": [25, 29, 45, 52, 57, 62, 65, 71, 75, 141, 148, 151, 167, 188, 194, 266, 277, 290, 298, 300, 315, 318, 323, 339], "ζ = 3/4*": [36, 40, 47, 51, 57, 61, 61, 65, 86, 130, 147, 155, 166, 190, 195, 266, 279, 289, 302, 302, 312, 317, 325, 336], "ζ = 1": [39, 45, 47, 53, 55, 57, 59, 62, 106, 113, 148, 157, 166, 191, 195, 265, 280, 288, 303, 305, 309, 317, 326, 335]}, "(0, ζ, 0)": {"ζ = 0": [0, 0, 0, 48, 49, 68, 70, 79, 87, 137, 139, 164, 165, 187, 190, 271, 274, 283, 296, 298, 320, 321, 331, 334], "ζ = 1/4*": [28, 36, 48, 53, 56, 65, 72, 79, 87, 134, 135, 158, 163, 187, 190, 269, 271, 284, 297, 300, 321, 324, 330, 333], "ζ = 1/2*": [44, 50, 51, 57, 65, 72, 78, 83, 103, 122, 126, 147, 162, 188, 190, 266, 269, 286, 299, 304, 320, 327, 328, 333], "ζ = 3/4*": [43, 51, 51, 55, 61, 62, 69, 71, 109, 116, 137, 151, 164, 190, 193, 266, 275, 287, 301, 305, 314, 322, 326, 334], "ζ = 1": [39, 45, 47, 53, 55, 57, 59, 62, 106, 113, 148, 157, 166, 191, 195, 265, 280, 288, 303, 305, 309, 317, 326, 335]}, "(0, 0, ζ)": {"ζ = 0": [0, 0, 0, 48, 49, 68, 70, 79, 87, 136, 140, 164, 165, 186, 192, 267, 271, 289, 292, 315, 316, 321, 322, 334], "ζ = 1/8*": [15, 21, 31, 51, 52, 65, 70, 79, 86, 135, 139, 161, 165, 186, 192, 263, 275, 288, 292, 313, 316, 321, 323, 334], "ζ = 1/4*": [29, 38, 53, 57, 59, 60, 69, 80, 84, 133, 137, 154, 165, 185, 194, 258, 279, 288, 294, 311, 315, 322, 326, 335], "ζ = 3/8*": [40, 48, 53, 58, 60, 69, 79, 82, 89, 125, 134, 146, 165, 184, 196, 254, 281, 288, 295, 310, 316, 321, 328, 336], "ζ = 1/2": [46, 50, 54, 57, 62, 69, 81, 83, 105, 113, 133, 144, 165, 183, 196, 253, 281, 288, 295, 310, 318, 319, 328, 336]}}, "density_of_states": {"bin_width_cm-1": 20, "percent_of_modes": [0, 3, 17, 12, 3, 2, 8, 5, 4, 8, 0, 0, 1, 7, 7, 12, 10, 0]}, "mean_frequency_cm-1": 177, "mean_frequency_by_element_cm-1": {"Cd": 97, "Sn": 132, "Sb": 128, "P": 276}, "debye_temperature_of_the_mean_frequency_K": 339, "widest_gap_cm-1": 57, "branch_groups": [{"branches": 13, "range_cm-1": [0, 167], "kinetic_energy_percent": {"Cd": 43, "Sn": 34, "Sb": 16}}, {"branches": 2, "range_cm-1": [183, 196], "kinetic_energy_percent": {"Sb": 48, "Sn": 45}}, {"branches": 9, "range_cm-1": [253, 344], "kinetic_energy_percent": {"P": 88}}], "zero_point_energy_meV_per_atom": 32.9, "vibrational_free_energy_meV_per_atom": {"50 K": 32, "100 K": 26, "200 K": 5, "298 K": -28, "600 K": -169, "1000 K": -415}, "vibrational_entropy_J_per_K_mol_atoms": {"50 K": 6.0, "100 K": 14.2, "200 K": 27.0, "298 K": 35.8, "600 K": 52.6, "1000 K": 65.1}, "isochoric_heat_capacity_J_per_K_mol_atoms": {"50 K": 8.7, "100 K": 15.2, "200 K": 21.2, "298 K": 23.1, "600 K": 24.4, "1000 K": 24.8}, "isochoric_specific_heat_at_298_K_J_per_g_K": 0.272, "mean_on_site_force_constant_N_per_m": {"Cd": 89, "Sn": 169, "Sb": 145, "P": 150}, "rms_displacement_along_one_axis_at_298_K_Å": {"Cd": 0.13, "Sn": 0.104, "Sb": 0.11, "P": 0.107}, "rms_displacement_along_one_axis_at_0_K_Å": {"Cd": 0.046, "Sn": 0.04, "Sb": 0.04, "P": 0.051}, "rms_displacement_by_axis_at_298_K_Å": {"Cd": {"a": 0.131, "b": 0.13, "c": 0.129}, "Sn": {"a": 0.101, "b": 0.106, "c": 0.106}, "Sb": {"a": 0.115, "b": 0.107, "c": 0.111}, "P": {"a": 0.106, "b": 0.106, "c": 0.106}}}, "ground_state": {"method": "r²SCAN+rVV10", "program": "dft", "energy_above_hull_meV_per_atom": 25, "magnetic_order": "none"}, "notes_on_the_results": {"notes": ["The zone's boundary is listed only where a wave doubles the cell. The softest mode there has 51% of its kinetic energy on Cd, 31% on Sb and 13% on Sn. Cd moves furthest.", "The remaining notes are on the crystal's structure and ground state.", "In r²SCAN+rVV10, a gap as narrow as this crystal's is often half the real one, or less."]}, "run_times": {"this_property": ["r²SCAN+rVV10 single point, 114 runs: from 15 s (8 atoms, 256 k-points) to 66 s (16 atoms, 128 k-points) on 16 vCPUs, summing to 53 min.", "r²SCAN DFPT permittivity and Born charges with their ground state (8 atoms, 200 k-points, further k-points of its own for the field's response): 3.2 min on 16 vCPUs (AMD EPYC).", "phonopy, phonon spectrum and thermal properties from given force constants (8 atoms): 4 s on 4 vCPUs (AMD EPYC).", "phonopy, phonon density of states from given force constants (8 atoms): 2 s on 4 vCPUs (AMD EPYC).", "phonopy, phonon dispersion from given force constants (8 atoms): 2 s on 4 vCPUs (AMD EPYC).", "Together these used 15 vCPU-hours."]}}